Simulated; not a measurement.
{"formula": "V6CS2", "space_group": "C2/m", "property": "pair of antisites", "of": {"defect": "C and S on each other's sites", "charge": 0}, "method": {"name": "r²SCAN supercell, relaxed in a fixed cell", "program": "dft", "known_error": "It wasn't checked against measurement; in our tests larger cells changed it by up to 0.52 eV, and may change it by more where the two atoms aren't neighbours or leave their sites."}, "notes": ["Two nearby atoms of unlike elements, from among C and S, were exchanged in a supercell of 72 atoms that repeats every 9.3 Å, and all atoms were relaxed in the fixed cell."], "values": {"energy_to_exchange_two_nearby_atoms_eV": 2.4}, "structure": {"cell": {"a": 9.848, "b": 3.068, "c": 7.038, "beta": 90.71}, "sites": [["V", "4i", 0.0439, 0, 0.7144], ["V", "4i", 0.3521, 0, 0.5671], ["V", "4i", 0.3732, 0, 0.9472], ["C", "2a", 0, 0, 0], ["S", "4i", 0.2667, 0, 0.2433]], "relaxed_in": "r²SCAN", "starting_structure": "a calculated one from the Alexandria database"}, "ground_state": {"method": "r²SCAN", "program": "dft", "energy_above_hull_meV_per_atom": 94, "magnetic_order": "none"}, "notes_on_the_results": {"notes": ["The cheapest pair is C–S (3.27 Å), whose exchange takes 2.40 eV.", "The mean distance to the atoms that were nearest to each site goes from 2.03 to 2.21 Å with S on C's site (6 V) and from 2.40 to 2.27 Å with C on S's site (8 V, which end at 2.15 to 2.38 Å).", "It has a net moment of 1.16 μB.", "A learned potential (PET-OMat) gave DFT its first guesses, and found no other low minimum by pushing the atoms around this pair, leaving aside any in which it goes back. Also relaxed: C–S (3.12 Å), 0.09 eV higher. The relaxation kept any symmetry that the pair has, which may be all that stops its atoms from going back."]}, "run_times": {"this_property": ["The learned potential PET-OMat, relaxations of a supercell with an antisite pair (72 atoms, 2 defect positions): 26 s on 16 vCPUs (AMD EPYC).", "r²SCAN relaxation in a fixed cell, 4 runs (72 atoms, 24 k-points): from 58 s (5 steps) to 4.5 min (spin-polarised, 3 steps) on 16 vCPUs, summing to 8.6 min.", "r²SCAN single point, 7 runs: from 36 s (9 atoms, 1,280 k-points) to 16 min (72 atoms, 160 k-points, spin-polarised) on 16 vCPUs, summing to 40 min.", "r²SCAN single point (9 atoms, 192 k-points): 27 s on 4 vCPUs (AMD EPYC).", "Together these used 13 vCPU-hours.", "Its runs, timed or not, include those on the perfect crystal."]}}